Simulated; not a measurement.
{"formula": "Y5Ge2Sn2", "space_group": "Cmce", "property": "random alloy", "of": {"alloy": "Y5(Ge1-xSnx)4", "x": 0.5}, "method": {"name": "r²SCAN on a special quasirandom cell of 54 atoms, at 0 K and without the entropy of mixing", "program": "The DFT code, and icet 4.0 for the arrangement", "known_error": "We have no test on such alloys, and in our tests on eight alloys of two metals, the mixing energy missed the measured or fitted one by 17 meV per atom on average, and by 48 in Cu–Au."}, "notes": ["Neither end member was found to have moments, and the cell was calculated without spin.", "The distances are means over each shared site's 7 or 9 nearest atoms in the structure that is given, and leave out any bond that the cell has formed since.", "Ge is spread evenly over 2 kinds of site, though real atoms may prefer one.", "The formation energy is relative to hcp Y (ferromagnetic in r²SCAN, unlike the real metal; the moments lower that metal by about 40 meV per Y atom), grey Sn and diamond Ge.", "r²SCAN puts grey tin, the reference for Sn, about 0.1 eV per atom too far below white tin, the metal (against the real difference in Mehl et al., arXiv:2010.07168). So a metal's formation energy can be about 0.1 eV too high for each Sn atom, as our fit to measured intermetallics also finds, with a wide scatter. That changes its energy above the hull only where elemental Sn is a competing phase."], "caution": "Some of these results are doubtful; see the notes after them.", "values": {"mixing_energy_meV_per_atom": 15.9, "interaction_parameter_eV_per_shared_site": 0.143, "formation_energy_eV_per_atom": -0.927, "density_g_per_cm3": 5.78, "volume_Å3_per_atom": 26.39, "volume_above_vegards_law_percent": 0.2, "mean_lengths_of_the_given_structures_bonds_Å": {"Y–Ge": 3.07, "Y–Sn": 3.19, "Ge–Ge": 3.18, "Ge–Sn": 3.06, "Sn–Sn": 2.94}}, "structure": {"cell": {"a": 15.174, "b": 7.829, "c": 8.032}, "sites": [["Y", "4a", 0, 0, 0], ["Y", "16g", 0.1398, 0.1725, 0.3317], [{"Ge": 0.5, "Sn": 0.5}, "8d", 0.2055, 0, 0], [{"Ge": 0.5, "Sn": 0.5}, "8f", 0, 0.1326, 0.6386]], "relaxed_in": "r²SCAN", "starting_structure": "one between the relaxed Y5Ge4 and Y5Sn4, both begun in the structure of Y5Ge4, which is a measured one from the Crystallography Open Database"}, "ground_state": {"method": "r²SCAN", "program": "dft", "energy_above_hull_meV_per_atom": 22}, "notes_on_the_results": {"notes": ["The cell didn't keep the structure that is given, since it was strained by 5%, so its values are those of a distorted form.", "Among measured and predicted phases the hull is of Y4Ge3 (I-43d), Y5Sn4 (Pnma) and Y11Sn6Ge4 (I4/mmm), and lies 6 meV per atom below the end members in this structure, from which the mixing energy is taken.", "The mixing energy takes the end members on the cell's own k-points, and would be 15.9 meV per atom with them on their usual meshes. In our tests on small cells of metals, the k-points left errors of up to 4 meV per atom in the mixing energy.", "The structure is the supercell's average, in Y5Ge4's symmetry, and the atoms lie up to 0.48 Å from its sites. A learned potential took the relaxation's first steps, and DFT finished it.", "Another structure of this formula, one from Alexandria in space group Cmce, lies 3 meV per atom below the crystal, which counts as a tie, and has nearly the same volume."]}, "run_times": {"this_property": ["The learned potential PET-MAD, first guess at the structure, which DFT may not use, 2 runs: 11 s (36 atoms) and 16 s (18 atoms) on 4 vCPUs.", "r²SCAN single point, 7 runs: from 18 s (18 atoms, 90 k-points, light settings) to 87 s (36 atoms, 18 k-points, spin-polarised) on 4 vCPUs, summing to 5.9 min.", "r²SCAN single point, 6 runs (spin-polarised, light settings): from 16 s (18 atoms, 90 k-points) to 84 s (72 atoms, 24 k-points) on 16 vCPUs, summing to 4.9 min.", "r²SCAN single point (36 atoms, 48 k-points, spin-polarised, light settings): 4 s on one H100 GPU.", "r²SCAN relaxation, 2 runs (spin-polarised): 4 s (18 atoms, 90 k-points, 2 steps) and 11 s (36 atoms, 48 k-points, 10 steps) on one H100 GPU.", "r²SCAN relaxation, 2 runs (36 atoms): 36 s (100 k-points, 3 steps) and 5.6 min (48 k-points, spin-polarised, 9 steps) on 16 vCPUs.", "r²SCAN relaxation, 2 runs: 65 s (18 atoms, 90 k-points, spin-polarised, 2 steps) and 68 s (36 atoms, 48 k-points, 3 steps) on 4 vCPUs.", "r²SCAN single point with band energies (18 atoms, 5×5×5 k-mesh, bands at 122 k-points): 25 s on 16 vCPUs (Intel Xeon).", "r²SCAN single point, 2 runs (18 atoms): 26 s (16 k-points, spin-polarised) and 48 s (72 k-points, light settings) on 4 vCPUs (Intel Xeon).", "r²SCAN single point, 6 runs: from 19 s (18 atoms, 72 k-points, spin-polarised, light settings) to 4.5 min (54 atoms, 80 k-points) on 16 vCPUs (Intel Xeon), summing to 7.0 min.", "r²SCAN relaxation, 2 runs: 22 s (18 atoms, 90 k-points, 5 steps) and 10 min (54 atoms, 36 k-points, 7 steps) on 16 vCPUs (Intel Xeon).", "r²SCAN single point with band energies (18 atoms, 90 k-points, bands at 100 k-points): 34 s on 16 vCPUs (Intel Xeon).", "The learned potential PET-MAD, relaxations of the shaken end members, with the choice of their supercell, 2 runs: 48 s (90 atoms) and 51 s (54 atoms) on 4 vCPUs (AMD EPYC).", "HSE06 single point with band energies (18 atoms, 36 k-points, bands at 8 k-points): 77 s on 16 vCPUs (Intel Xeon).", "HSE06 single point with band energies (18 atoms, 36 k-points, bands at 8 k-points): 42 s on 32 vCPUs (Intel Xeon).", "icet and the learned potential PET-MAD, search for a special quasirandom structure, and its relaxation to start DFT from (54 atoms): 76 s on 4 vCPUs (AMD EPYC).", "Together these used 9.5 vCPU-hours and 18 s of an H100.", "Its runs, timed or not, include those on its pure end members."]}}